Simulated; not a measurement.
{"formula": "ScZr2Au", "space_group": "P4mm", "property": "Mössbauer parameters", "of": {"nucleus": "197Au"}, "method": {"name": "r²SCAN", "program": "dft", "known_error": "Those of linear gold(I) were 11 to 38% too small, and those of square-planar gold(III) up to 1.9 mm/s off, most of all where the measured one is near zero. These runs use the DFT code's usual PAW data, as the ground state did."}, "notes": ["The hyperfine field rests on the calculated magnetic order, leaves out its orbital and dipolar parts, which can be as large, and isn't given as a value. It has hardly been tested at this nucleus, and may be several times off.", "Spin–orbit coupling is left out, which can move the gradients at and beside Au. In our tests it moved some heavy elements' by next to nothing, and Bi's in Bi₂Se₃ by over half.", "The gradients are those of the magnetic state, whose order, uneven filling of the orbitals or slight distortion can give a site a gradient or an asymmetry that the structure's symmetry forbids.", "The line was fitted to shifts from −1.47 to +2.45 mm/s, so one outside that range may be further off."], "caution": "The crystal's structure or ground state is in some doubt; see the notes after the results.", "values": {"sites": {"Au": {"isomer_shift_mm_per_s": null, "quadrupole_splitting_mm_per_s": -1.68, "Vzz_1e21_V_per_m2": -15.8, "asymmetry": 0, "Vzz_axis": "along c", "contact_hyperfine_field_T": null}}}, "structure": {"cell": {"a": 3.257, "c": 8.173}, "sites": [["Sc", "1a", 0, 0, 0], ["Zr", "1a", 0, 0, 0.4524], ["Zr", "1b", 0.5, 0.5, 0.7167], ["Au", "1b", 0.5, 0.5, 0.2146]], "relaxed_in": "r²SCAN", "starting_structure": "a calculated one from the Alexandria database"}, "ground_state": {"method": "r²SCAN", "program": "dft", "energy_above_hull_meV_per_atom": 93, "magnetic_order": "ferromagnetic", "kind_of_order_is_decided_in_this_method": false}, "notes_on_the_results": {"notes": ["The parameters are for atoms at rest. Velocities are for the γ ray of 77.3 keV. The splitting has the sign of eQVzz, for the ground level's tabulated quadrupole moment Q of +547 mb (Stone, IAEA, INDC(NDS)-0833, 2021).", "At Au the isomer shift comes out as +5.91 mm/s.", "At Au the calculation gives a contact hyperfine field of −6.1 T, counted as positive along the crystal's net spin moment.", "By Löwdin's projections in the DFT code, Au's d orbitals hold 9.59 electrons, and dxy + dx²−y² − (dxz + dyz)/2 − dz² is +0.01, with z along the axis of Vzz. These counts move charge from anions to cations, so they compare only between sites with like neighbours, and to about 0.03 electron. A positive imbalance makes Vzz more positive, but uneven p orbitals, which aren't counted, often outweigh it.", "The isomer shift is against a source in Pt, from the density at the nucleus by a straight line that is fitted to the measured shifts of 12 sites. It misses those by nearly a fifth of their range, so the shift isn't given as a value.", "The remaining notes are on the crystal's structure and ground state.", "The magnetic order is undecided, since the lowest states are too close to rank with confidence. DFT often gives a metal weak moments that the real one lacks, so this one's may not be real."]}, "run_times": {"this_property": ["r²SCAN single point with electric field gradients (4 atoms, 11,520 k-points, spin-polarised): 2.3 min on 16 vCPUs (Intel Xeon).", "r²SCAN single point with electric field gradients on a coarser k-mesh as a check (4 atoms, 4,536 k-points, spin-polarised): 1.7 min on 4 vCPUs (Intel Xeon).", "r²SCAN single point (4 atoms, 2,400 k-points, spin-polarised): 1.7 min on 4 vCPUs (AMD EPYC).", "Together these used 50 vCPU-minutes."]}}